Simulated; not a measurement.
{"formula": "Cd5OS4", "space_group": "I-4m2", "property": "point defect", "of": {"defect": "O on S's site", "site": ["S", "4f", 0, 0.5, 0.6627]}, "method": {"name": "r²SCAN supercell at one k-point, searched from several starting structures in PBEsol, corrected for its size, and set against HSE06's band edges", "program": "VASP 6.6.1, with our DFT code for the band edges and the permittivity, and pydefect 0.10.1 for the correction"}, "notes": ["O₂ is taken as no richer than at 1000 K and 1 bar, and all else is at 0 K.", "An electron that might trap itself beside it wasn't sought. Only the nearest neighbours are listed, so longer bonds may be left out.", "The remaining notes are on the crystal's structure and ground state.", "The gap of an oxide of Zn, Cd, In or tetravalent Sn in r²SCAN is often half the real one."], "caution": "Some of these results are doubtful; see the notes after them.", "values": {"host_band_gap_eV": 1.74, "stable_charges": [0], "transition_levels": [], "formation_energy_with_fermi_level_at_valence_band_top_eV": {"0": 0.24}, "formation_energy_with_fermi_level_in_mid_gap_eV": 0.24, "growth_for_these_energies": {"favours_the_defect": "most", "chemical_potentials_from_elements_at_0_K_eV": {"O": -2.51, "S": -1.62}, "in_equilibrium_with": ["the phases into which the crystal would decompose, in its place", "solid CdO from the Materials Project", "solid CdS from the Materials Project"]}}, "structure": {"cell": {"a": 4.093, "c": 27.639}, "sites": [["Cd", "2a", 0, 0, 0], ["Cd", "4e", 0, 0, 0.2165], ["Cd", "4e", 0, 0, 0.3913], ["O", "2c", 0, 0.5, 0.25], ["S", "4f", 0, 0.5, 0.0543], ["S", "4f", 0, 0.5, 0.6627]], "relaxed_in": "r²SCAN", "starting_structure": "a calculated one, made by putting other elements into a structure from the Materials Project or the Crystallography Open Database and relaxing it with the learned potential PET-OMat"}, "ground_state": {"method": "r²SCAN", "program": "our DFT code", "energy_above_hull_meV_per_atom": 48, "magnetic_order": "none"}, "notes_on_the_results": {"notes": ["Charges from +2 to −2 were calculated, in a supercell of 90 atoms whose images lie 12.3 Å apart. There, at one mean-value k-point, away from Γ, VASP relaxed 18 defect structures with PBEsol, and then, with r²SCAN, the best at each charge that the defect held. A relaxation stops, often at its first step in the second functional, once it is predicted to gain under 4 meV more in the first or 8 meV in the second, and that gain is counted. One that runs out of steps may have up to 50 meV left. The size correction (after Kumagai and Oba) uses a static permittivity of 9.7 to 10.2 by axis. Of two sites it is on the one that is lowest at a charge of 0, by 0.13 eV in PBEsol. Its other charges were started only there, and on another site its levels may differ.", "Aligned by the mean electrostatic potential, HSE06's valence-band top lies 0.40 eV below r²SCAN's, and its conduction-band bottom 0.18 eV above r²SCAN's, whose gap is 1.16 eV with the supercell's settings. Unless it is said below, a deep level stays put while those edges move, so its depth changes by that edge's shift.", "The defect is neutral at every Fermi level, with no level in the gap.", "At a charge of 0, it has 4 Cd at 2.24 to 2.27 Å, where S had 4 Cd at 2.53 Å.", "These energies put the crystal 48 meV per atom above its competing phases of other formulas, so it is taken as level with them, which narrows the chemical potentials' range or fixes them.", "With the Fermi level at the valence-band top, the formation energy is 1.52 eV at a charge of +2. By these runs that charge is never stable, and in a larger cell the defect may not keep it."], "on_the_method": {"known_error": "This sort of defect wasn't checked systematically, but donors' levels deeper than 0.1 eV were 0.4 eV from measured ones on average, and anion vacancies' 0.6 eV; formation energies were 0.5 eV off for Schottky and Frenkel pairs, nearly all in halides, and a like calculation of neutral oxygen vacancies was 0.8 eV off."}}, "run_times": {"this_property": ["Our DFT code, r²SCAN single point (10 atoms, 49 k-points): 9 s on 4 vCPUs (AMD EPYC).", "Our DFT code, HSE06 single point with band energies (10 atoms, 81 k-points, bands at 1 k-point): 65 s on 16 vCPUs (AMD EPYC).", "Our DFT code, r²SCAN single point with band energies (10 atoms, 147 k-points, bands at 4 k-points): 14 s on 4 vCPUs (AMD EPYC).", "Our DFT code, r²SCAN DFPT Γ-point phonons, permittivity and Born charges with their ground state (10 atoms, 128 k-points, further k-points of its own for the field's response): 92 s on 16 vCPUs (AMD EPYC).", "pydefect, finite-size charge corrections, 14 runs: 2 to 3 s each on 4 vCPUs (AMD EPYC), summing to 40 s.", "Its runs, timed or not, include those on the perfect crystal, and any on an element, but not those behind its hull of competing phases."]}}